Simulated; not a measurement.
{"formula": "LaSb3O9", "space_group": "Cmcm", "property": "refractive index and optical absorption", "method": {"name": "r²SCAN by independent particles, moved to HSE06's gap, without excitons, local fields, phonons or spin–orbit coupling", "program": "dft", "known_error": "In our tests on 54 crystals with direct gaps over 1.2 eV, it missed the refractive index measured below the gap by 3% on average, while Abbe numbers were about a quarter too high, and absorption near the edge was often only half the measured."}, "notes": ["If p, d or f levels of Sb form a band edge, spin–orbit coupling mixes them, which can brighten a weak or forbidden transition, though not one that parity forbids, and can shrink the spread between polarisations. r²SCAN misplaces the f levels of La, so the transitions from or to them are unreliable.", "The onsets share the error of HSE06's gap. In our tests on 31 oxides and halides of Zn, Cd, Ga, In, Ge, Sn or Sb, HSE06's gap was nearly always narrower than the measured one, by 0.55 eV on average.", "The remaining notes are on the crystal's structure and ground state.", "The gap in r²SCAN is typically 20 to 30% too narrow, by our tests."], "values": {"refractive_index_at_long_wavelengths": 1.92, "electronic_permittivity": 3.67, "refractive_index_at_589_nm": 1.95, "refractive_index_at_589_nm_by_polarisation": {"along a": 1.9, "along b": 1.96, "along c": 1.98}, "birefringence_at_long_wavelengths": 0.079, "birefringence_at_589_nm": 0.08, "abbe_number": 37, "onset_of_direct_absorption_at_1_per_μm_eV": 4.39, "onset_above_band_gap_eV": 0.87, "onset_of_direct_absorption_at_10_per_μm_eV": 5.18, "direct_absorption_at_589_nm_per_μm": 0, "efficiency_of_an_ideal_solar_cell_0.5_μm_thick_by_direct_absorption_percent": 0.0}, "structure": {"cell": {"a": 6.556, "b": 8.894, "c": 11.816}, "sites": [["La", "4c", 0, 0.2551, 0.25], ["Sb", "4a", 0, 0, 0], ["Sb", "8f", 0, 0.3783, 0.5917], ["O", "4c", 0, 0.5607, 0.25], ["O", "8f", 0, 0.1638, 0.6151], ["O", "8f", 0, 0.3961, 0.074], ["O", "16h", 0.196, 0.112, 0.0984]], "relaxed_in": "r²SCAN", "starting_structure": "a measured one from the Crystallography Open Database"}, "ground_state": {"method": "r²SCAN", "program": "dft", "energy_above_hull_meV_per_atom": 0, "magnetic_order": "none"}, "notes_on_the_results": {"notes": ["Every transition is moved up by 1.06 eV, which makes the least direct gap 3.51 eV, as in HSE06. That is also its band gap.", "The transition across r²SCAN's least direct gap, at Γ, is forbidden or nearly so: its Kane energy 2|p|²/m is under 0.01 eV. The first transition at that point whose mean Kane energy is 1 eV or more lies 0.81 eV higher.", "Direct absorption that is under 1 per μm, but can still matter in a thick piece, begins at the least direct gap of 3.51 eV.", "Some polarisation reaches 1 per μm at 4.32 eV, and at 4.46 eV all of them do, a spread of 0.14 eV. By axis, it is first reached at 4.32 eV along a, 4.46 eV along b and 4.44 eV along c.", "The remaining notes are on the crystal's structure and ground state.", "The crystal's relaxation began in space group P2_1/m with 26 atoms in the primitive cell, and ended within 0.03 Å of the higher symmetry of space group Cmcm."]}, "run_times": {"this_property": ["HSE06 single point (26 atoms, 24 k-points): 2.6 min on 16 vCPUs (AMD EPYC).", "r²SCAN single point with independent-particle optics (26 atoms, 60 k-points, 100 empty bands): 9.3 min on 4 vCPUs (AMD EPYC).", "r²SCAN single point with independent-particle optics (26 atoms, 60 k-points, 1 k-point for the optics, 61 empty bands): 17 s on 16 vCPUs (AMD EPYC).", "Together these used 83 vCPU-minutes."]}}